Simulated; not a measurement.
{"formula": "Pr2Te4O11", "space_group": "C2/c", "property": "an insulator's band gap by Slater's half-occupation idea, a semilocal stand-in for GW", "method": {"name": "the DFT-1/2 method, starting from the crystal as relaxed in r²SCAN", "program": "VASP 6.6.1; Quantum ESPRESSO 7.5 for the free atoms' tabulated potentials", "run_in": "PBEsol-1/2", "in_general": "Ferreira, Marques and Teles's method (2008) adds to PBEsol the change in an atom's potential on losing half an electron, cut off to give the widest gap. It is self-consistent, without spin–orbit coupling. Against Tran and Blaha's measured gaps (2017), ours average 0.3 eV too wide for 32 semiconductors (at worst 1.0), and too narrow for five wide-gap oxides (0.5), seven wide-gap halides (1.0), and copper(I) oxide and halides (0.9). Quantum ESPRESSO's atomic code gives that change in the potential, and VASP the levels. Our own scripts trim the change, add it to the PAW data, choose the shells and radii, and find the band edges.", "caveats": ["Its base functional and its rule for d shells were kept here partly because the alternatives overshot measured gaps further, and this crystal may have been among those compared.", "Our PAW files hold the 4f electrons of Pr in the core, as those of a trivalent ion, so its 4f moments and levels are left out unless a method treats that shell by name."]}, "values": {"band_gap_in_PBEsol-1/2_in_eV": 4.58, "excess_of_the_least_direct_gap_over_the_band_gap_in_PBEsol-1/2_in_eV": 0.1}, "structure": {"cell": {"a": 12.756, "b": 5.283, "c": 16.475, "beta": 105.44}, "sites": [["Pr", "8f", 0.1178, 0.2449, 0.0375], ["Te", "8f", 0.1184, 0.2261, 0.7011], ["Te", "8f", 0.1319, 0.2205, 0.3727], ["O", "4e", 0, 0.6522, 0.25], ["O", "8f", 0.0255, 0.0953, 0.6008], ["O", "8f", 0.0734, 0.3765, 0.4531], ["O", "8f", 0.1456, 0.45, 0.1716], ["O", "8f", 0.2073, 0.0389, 0.9421], ["O", "8f", 0.2515, 0.4312, 0.3727]], "relaxed_in": "r²SCAN", "starting_structure": "a measured one from the Crystallography Open Database"}, "notes_on_the_results": {"notes": ["Band gap in PBEsol-1/2, by VASP, on the structure that r²SCAN gave: 4.58 eV, indirect, from Γ to a point near k = (0, 0.39, 0). The least direct gap is 4.68 eV, at Γ. Here k is in the reciprocal axes of the conventional cell.", "In plain PBEsol, the valence top's projection on the atoms' orbitals is 80% O p. Half an electron was taken from O 2p.", "The radius was scanned on a coarser k-mesh, where plain PBEsol gives a gap of 3.32 eV. With O 2p's potential cut off at 1.24, 1.45 and 1.70 Å, the gap is 4.50, 4.59 and 4.37 eV, so 1.40 Å was taken, at the peak of a curve through those.", "With the correction, the projection is 70% O p, 14% Te s and 13% Te p at the valence top, and 41% Te p and 30% O p at the conduction bottom.", "Band gap in r²SCAN itself, by our DFT code in the ground state: 3.84 eV, indirect, from Γ to a point near k = (0, 0.57, 0)."]}, "run_times": {"this_calculation": ["VASP, PBEsol-1/2 ground state and band-edge search, with the coarser runs that choose the correction (34 atoms, 25 k-points): 45 min on 16 vCPUs (AMD EPYC)."]}}